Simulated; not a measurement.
{"formula": "ScMnNiP2", "space_group": "I-4m2", "property": "plasma frequency and Fermi velocity", "method": {"name": "r²SCAN", "program": "The DFT code and BoltzTraP2 26.3.1", "known_error": "In our tests on 28 metals, its plasma frequencies missed the measured ones by 13% in the median and were mostly too high, most of all in the magnets Fe and FeSn, at 1.7 and 2.6 times the measured."}, "notes": ["BoltzTraP2 interpolated the bands from 164 irreducible k-points. The sums over the Fermi surface are at 300 K, without spin–orbit coupling. The plasma frequency is Drude's, unscreened. All electrons are taken to have one mean free path λ, which isn't calculated. Correlations that make electrons heavier are left out.", "These are the figures of the magnetic order that is given, and can change much with that order.", "The remaining notes are on the crystal's structure and ground state.", "r²SCAN can give a metal moments that are too large, or that the real one lacks, and can choose the wrong order."], "caution": "The crystal's structure or ground state is in some doubt; see the notes after the results.", "structure": {"cell": {"a": 3.74, "c": 9.685}, "sites": [["Sc", "2a", 0, 0, 0], ["Mn", "2c", 0, 0.5, 0.25], ["Ni", "2d", 0, 0.5, 0.75], ["P", "4e", 0, 0, 0.3844]], "relaxed_in": "r²SCAN", "starting_structure": "a calculated one from the Alexandria database"}, "values": {"plasma_frequency_eV": 1.86, "rms_fermi_velocity_1e5_m_per_s": 2.46, "resistivity_times_mean_free_path_1e-16_ohm_m2": 36.3, "lowest_plasma_frequency_eV": 1.34, "highest_plasma_frequency_eV": 2.07, "resistivity_times_mean_free_path_along_best_axis_1e-16_ohm_m2": 28.9, "resistivity_times_mean_free_path_along_worst_axis_1e-16_ohm_m2": 74.4}, "ground_state": {"method": "r²SCAN", "program": "dft", "energy_above_hull_meV_per_atom": 170, "magnetic_order": "antiferromagnetic"}, "notes_on_the_results": {"notes": ["The plasma frequency is 2.07 eV in the ab plane and 1.34 along c, with a root mean square of 1.86. On their own k-mesh, these sums have 0.29 states per eV and atom at the Fermi level.", "The resistivity times λ is 28.9 × 10⁻¹⁶ Ω m² in the ab plane and 74.4 along c, with a harmonic mean of 36.3.", "The remaining notes are on the crystal's structure and ground state.", "Against the structure on which the magnetic orders were first compared, the lowest one's relaxation strains the crystal by up to 1.6%."]}, "run_times": {"this_property": ["r²SCAN single point with band energies, 3 runs (10 atoms, 845 k-points, spin-polarised): from 23 s (bands at 164 k-points) to 62 s (bands at 72 k-points) on 16 vCPUs, summing to 2.0 min.", "BoltzTraP2, band interpolation and Boltzmann transport, 2 runs (10 atoms, 10 bands): 2 s (72 irreducible k-points) and 3 s (164 irreducible k-points) on 4 vCPUs (AMD EPYC).", "Together these used 33 vCPU-minutes."]}}